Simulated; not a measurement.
{"formula": "Ag2InGaTe4", "space_group": "I-4", "property": "electronic permittivity and Born charges", "method": {"name": "HSE06 perturbation theory, with the ions held, on the structure from r²SCAN+rVV10", "program": "dft", "known_error": "In our tests of HSE06 on 19 crystals without moments, the electronic permittivity was typically 2% from the measured one, and at worst 35% too low."}, "notes": ["Those differ slightly, which adds to the error of any difference between the runs, and can by itself fail a check.", "The structure's stability wasn't tested in HSE06.", "The values leave out spin–orbit coupling.", "The remaining notes are on the crystal's structure and ground state.", "r²SCAN+rVV10 puts Cu's and Ag's filled d levels too high, so such a compound's gap is typically 0.6 to 1.1 eV too narrow, and can close.", "With spin–orbit coupling a gap in r²SCAN+rVV10 is usually too narrow, so it needn't be nearer the real one than the gap without."], "caution": "Some of these results are doubtful; see the notes after them.", "structure": {"cell": {"a": 6.398, "c": 12.418}, "sites": [["Ag", "2a", 0, 0, 0], ["Ag", "2c", 0, 0.5, 0.25], ["In", "2b", 0, 0, 0.5], ["Ga", "2d", 0, 0.5, 0.75], ["Te", "8g", 0.2373, 0.2573, 0.8697]], "relaxed_in": "r²SCAN+rVV10", "starting_structure": "a calculated one from the Materials Project"}, "values": {"electronic_permittivity": null, "refractive_index": null, "principal_refractive_indices": null, "birefringence": null, "reflectance_below_the_gap": null, "electronic_polarisability_Å3_per_formula_unit": null, "electronic_permittivity_tensor": null, "born_charges_e": null}, "ground_state": {"method": "r²SCAN+rVV10", "program": "dft", "energy_above_hull_meV_per_atom": 2, "magnetic_order": "none"}, "notes_on_the_results": {"notes": ["The numbers that follow are only as calculated, and are too unsure to count as results. The response to a field didn't converge with the k-points of our usual mesh, and no finer one was run.", "Electronic permittivity ε∞, with the ions held: 7.92 in the plane of a and b and 8.01 along c, with a mean of 7.95. Well below the gap and above the vibrations, the mean gives a refractive index of 2.820, and the birefringence is 0.015, with the higher index for a field along c.", "Born charges in e, as means over directions: Ag1 +1.11, Ag2 +1.12 (principal values +0.92, +1.22 and +1.22), In +2.80, Ga +2.61, Te −1.91 (principal values −2.59, −1.69 and −1.45).", "Where the gap without exact exchange is narrow or closed, as it is here, HSE06's electronic permittivity can be far off."]}, "run_times": {"this_property": ["HSE06 single point (8 atoms, 32 k-points): 26 s on 16 vCPUs (AMD EPYC).", "HSE06 DFPT permittivity and Born charges with their ground state (8 atoms, 32 k-points): 8.7 min on 32 vCPUs (AMD EPYC).", "r²SCAN DFPT permittivity and Born charges with their ground state (8 atoms, 32 k-points): 3.1 min on 4 vCPUs (AMD EPYC).", "r²SCAN DFPT permittivity and Born charges with their ground state (8 atoms, 144 k-points, further k-points of its own for the field's response): 73 s on 16 vCPUs (AMD EPYC).", "Together these used 5.3 vCPU-hours."]}}